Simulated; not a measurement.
{"material": "amorphous SiO₂/largely crystalline HfO₂ with an oxide layer of 75% Rb and 25% Ga", "family": "dipole layers between amorphous silica and largely crystalline hafnia", "design": {"dopant": "Ga", "codopant": "Rb", "share": 75}, "added_cations_1e14_per_cm2": {"Ga": 1.81, "Rb": 5.44}, "method": "Learned potentials made this structure. NEP89 quenched the two films, and PET-MAD relaxed them, and then, with every mass set to 25 u, melted the middle of the stack at 5000 K, held it at 3200 K for 4.5 ps, cooled it to 1400 K in 9 ps and then to 100 K, and relaxed it. r²SCAN at 500 eV (PAW, Γ point, dipole correction) then relaxed it for up to 12 steps, towards 0.12 eV/Å. Atoms tagged 0 stayed where the potentials put them, and those tagged 2 moved as one body. The undoped stacks' and crystalline oxides' values were calculated beforehand in the DFT code, with the same PAW files. A threshold shift is the vacuum step of a blank, which is the same stack with a layer of HfO₂, less this stack's.", "check_against_measurements": "This method missed its check: for six elements, differences between mean shifts were 0.32 V off, where 0.25 was allowed and predicting no change gives 0.44. That supports a large change's direction, and not its size. The other quantities are unchecked. No measured shift was compared for Ga. No measured shift was compared for Rb.", "limits": "There is no silicon channel, gate metal or fixed charge, and the layer was put at the interface by hand. The potentials have no explicit long-range electrostatics. PET-MAD's energies favour large dipoles more than r²SCAN's do, so it probably exaggerates differences between layers. The slab's free faces can set its gap. The melt's height is fixed by an assumed volume for each oxide, which the added thickness mostly repeats.", "note": "This is one small glass. Its step scatters from glass to glass by 0.6 to 1.2 V, depending on the layer, so only the mean of many is a prediction. A state's shares are as the DFT code divides it among the atoms, and another division would give other shares.", "zero_of_the_shifts": "The blank only adds HfO₂ to HfO₂, which should shift nothing, yet its vacuum step lies 0.26 ± 0.05 V from that of the stack with no layer, for an unknown cause. So the zero of these shifts is unsure by about that much, and those from the blank were mostly more negative than the measured ones.", "threshold_shift_of_all_cells_V": {"mean": -1.394, "standard_error": 0.114, "cells": 125, "mean_from_the_stack_with_no_layer": -1.127}, "r2SCAN": {"vacuum_step_hafnia_less_silica_eV": -1.502, "slab_gap_eV": 3.173, "highest_filled_state_shares": {"Si": 0.05, "O": 0.92, "Hf": 0.0, "Rb": 0.03, "Ga": 0.0}, "lowest_empty_state_shares": {"Si": 0.0, "O": 0.4, "Hf": 0.6, "Rb": 0.0, "Ga": 0.0}, "threshold_shift_V": 0.083, "largest_force_left_eV_per_angstrom": 0.085, "dopants": {"Ga": {"effective_coordination_number": 3.93, "oxygen_bond_angstrom": 1.849, "share_of_its_oxygens_on_Si": 0.62, "share_of_its_oxygens_on_Hf": 0.38}, "Rb": {"effective_coordination_number": 5.98, "oxygen_bond_angstrom": 2.937, "share_of_its_oxygens_on_Si": 0.61, "share_of_its_oxygens_on_Hf": 0.43}}, "Si_O_Si_bridges": 43, "oxygens_on_one_Si": 10, "O_O_bonds": 0}, "structure_from_the_learned_potentials": {"cell_angstrom": [10.5, 10.5, 29.0], "elements": "Si O O Si Si Si Si O O Si Si O Si O O O O O O Si O O Si O O O O Si O Si O Si O O O O O O Si O O O Si O Si O Si Si O Si O Si Si O O Si O O O O O O O Si O Si O O O O O O O O O Hf Hf Hf O O O Hf O Hf O Hf O Hf Hf Hf O O O Hf O O Hf Hf O O Hf Hf O O O Hf O O Hf O O Hf O O O O O Hf Hf O O Hf O O Hf O O Hf Hf O O O O O O O O O O O Hf O O O Rb O O O Rb Rb Ga O Rb Rb O Ga O Rb", "tags": "00011000001101010111011001100101111101110100111110001101111001001010101012121222221222212211211211212121112211121121212211221222211121121121112211111111111111", "positions_angstrom": [[0.76, 0.581, 5.787], [4.452, 4.374, 7.953], [8.65, 3.185, 6.676], [6.613, 3.678, 13.0], [9.62, 5.017, 10.396], [4.683, 7.5, 6.486], [5.706, 1.906, 5.879], [0.191, 9.733, 6.493], [2.17, 0.05, 5.134], [8.631, 1.666, 6.087], [6.102, 8.628, 9.755], [4.712, 7.88, 10.234], [9.533, 9.768, 7.636], [1.011, 7.295, 14.85], [4.379, 6.017, 5.873], [9.592, 6.694, 13.232], [1.183, 1.844, 6.712], [1.588, 0.99, 10.598], [9.933, 3.715, 11.372], [9.068, 2.416, 11.982], [5.341, 3.475, 5.615], [5.756, 9.895, 8.799], [8.147, 6.26, 12.624], [3.704, 10.429, 7.389], [3.813, 7.754, 7.842], [7.164, 7.539, 12.898], [0.132, 6.329, 10.298], [9.352, 4.511, 7.28], [2.787, 3.875, 5.976], [0.683, 6.342, 13.563], [4.206, 8.718, 5.496], [2.292, 7.13, 15.872], [10.292, 10.12, 9.015], [7.602, 4.985, 13.45], [7.598, 10.141, 13.509], [7.496, 2.828, 11.843], [7.197, 1.58, 5.336], [6.878, 9.251, 11.028], [3.296, 4.19, 9.172], [8.31, 5.754, 11.066], [8.646, 0.603, 7.329], [3.281, 3.316, 10.552], [1.56, 3.396, 6.923], [2.054, 3.38, 8.469], [3.462, 7.326, 9.357], [1.034, 4.855, 13.84], [0.926, 7.64, 10.915], [3.066, 1.705, 10.863], [2.108, 8.041, 9.874], [7.62, 7.162, 7.635], [9.89, 1.242, 5.094], [4.726, 0.668, 8.419], [6.697, 9.12, 12.644], [6.644, 2.756, 14.355], [8.622, 8.436, 7.632], [0.197, 0.113, 10.496], [6.975, 7.357, 9.131], [4.074, 1.113, 9.759], [5.184, 4.178, 12.669], [9.582, 4.357, 8.876], [0.354, 4.46, 6.644], [0.244, 9.123, 11.25], [4.675, 0.869, 5.159], [4.265, 4.461, 6.328], [9.558, 1.079, 11.144], [3.661, 10.243, 5.764], [3.168, 5.745, 9.626], [8.454, 5.859, 7.051], [1.489, 7.108, 12.329], [5.608, 1.663, 7.496], [9.261, 2.004, 13.565], [6.298, 7.531, 6.748], [2.528, 1.872, 19.607], [6.635, 1.547, 23.904], [7.736, 5.007, 20.141], [5.196, 1.546, 22.378], [6.435, 1.56, 17.684], [10.452, 5.041, 22.374], [6.309, 10.295, 22.092], [9.079, 5.04, 23.842], [3.783, 6.801, 21.899], [10.447, 1.545, 22.375], [7.436, 0.909, 19.208], [5.194, 8.547, 22.384], [3.781, 10.299, 21.896], [7.782, 10.294, 23.476], [9.041, 3.286, 21.891], [3.918, 6.67, 19.706], [7.785, 6.794, 23.477], [7.785, 3.291, 23.474], [4.608, 0.762, 15.292], [2.703, 4.766, 19.48], [3.823, 8.551, 23.856], [1.083, 5.329, 18.51], [4.763, 0.192, 17.886], [9.035, 6.796, 21.892], [3.942, 10.411, 19.721], [8.794, 10.146, 19.809], [1.383, 8.546, 23.903], [10.25, 5.092, 20.178], [2.532, 6.796, 23.481], [9.065, 3.431, 19.709], [6.318, 3.294, 22.083], [2.056, 7.169, 19.268], [10.129, 10.272, 18.215], [3.956, 3.228, 19.774], [1.068, 3.293, 22.083], [6.64, 5.042, 23.904], [0.944, 1.418, 18.506], [7.693, 6.277, 17.936], [4.644, 8.563, 20.156], [2.534, 3.293, 23.478], [7.563, 0.934, 16.228], [1.892, 5.798, 16.777], [1.061, 6.795, 22.09], [3.749, 7.076, 15.31], [1.059, 10.297, 22.09], [8.726, 6.806, 19.625], [2.53, 10.297, 23.48], [9.075, 8.546, 23.847], [4.954, 6.295, 18.111], [3.097, 10.438, 16.309], [3.825, 1.546, 23.853], [3.79, 3.292, 21.895], [6.424, 4.942, 18.592], [6.31, 6.796, 22.093], [1.388, 5.043, 23.904], [10.446, 8.546, 22.376], [5.201, 5.043, 22.38], [2.489, 10.093, 14.461], [7.724, 8.519, 19.639], [10.266, 8.548, 20.255], [9.031, 10.296, 21.89], [5.104, 4.979, 20.294], [5.034, 1.533, 20.303], [6.635, 8.545, 23.906], [2.169, 10.078, 18.863], [10.048, 1.587, 20.178], [1.382, 1.549, 23.905], [1.811, 1.373, 16.712], [0.843, 8.562, 18.481], [0.17, 3.388, 18.278], [3.828, 5.044, 23.848], [9.075, 1.54, 23.849], [4.201, 6.585, 12.687], [10.212, 6.882, 18.16], [2.071, 8.54, 16.775], [7.727, 3.309, 18.15], [10.296, 9.609, 14.127], [9.19, 4.344, 15.68], [4.054, 0.13, 13.617], [3.525, 1.351, 12.344], [1.484, 2.355, 13.949], [6.169, 8.16, 16.394], [5.144, 9.286, 13.037], [7.656, 1.258, 14.42], [5.136, 3.245, 18.08], [4.106, 4.171, 15.355]]}, "structure_after_r2SCAN": {"cell_angstrom": [10.5, 10.5, 29.0], "elements": "Si O O Si Si Si Si O O Si Si O Si O O O O O O Si O O Si O O O O Si O Si O Si O O O O O O Si O O O Si O Si O Si Si O Si O Si Si O O Si O O O O O O O Si O Si O O O O O O O O O Hf Hf Hf O O O Hf O Hf O Hf O Hf Hf Hf O O O Hf O O Hf Hf O O Hf Hf O O O Hf O O Hf O O Hf O O O O O Hf Hf O O Hf O O Hf O O Hf Hf O O O O O O O O O O O Hf O O O Rb O O O Rb Rb Ga O Rb Rb O Ga O Rb", "tags": "00011000001101010111011001100101111101110100111110001101111001001010101012121222221222212211211211212121112211121121212211221222211121121121112211111111111111", "positions_angstrom": [[0.76, 0.581, 5.787], [4.452, 4.374, 7.953], [8.65, 3.185, 6.676], [6.77, 3.613, 12.949], [9.702, 4.999, 10.384], [4.683, 7.5, 6.486], [5.706, 1.906, 5.879], [0.191, 9.733, 6.493], [2.17, 0.05, 5.134], [8.631, 1.666, 6.087], [6.137, 8.618, 9.736], [4.743, 7.891, 10.23], [9.533, 9.768, 7.636], [1.298, 7.089, 14.843], [4.379, 6.017, 5.873], [9.742, 6.591, 13.309], [1.183, 1.844, 6.712], [1.643, 0.94, 10.62], [10.072, 3.699, 11.328], [9.219, 2.395, 11.919], [5.341, 3.475, 5.615], [5.766, 9.896, 8.809], [8.293, 6.198, 12.661], [3.704, 10.429, 7.389], [3.813, 7.754, 7.842], [7.332, 7.49, 12.918], [0.195, 6.319, 10.27], [9.352, 4.511, 7.28], [2.787, 3.875, 5.976], [0.858, 6.221, 13.525], [4.206, 8.718, 5.496], [2.643, 6.87, 15.78], [10.341, 10.081, 8.996], [7.722, 4.924, 13.472], [7.777, 10.071, 13.43], [7.654, 2.808, 11.784], [7.197, 1.58, 5.336], [7.011, 9.171, 10.977], [3.305, 4.182, 9.176], [8.415, 5.727, 11.099], [8.646, 0.603, 7.329], [3.288, 3.302, 10.557], [1.56, 3.396, 6.923], [2.054, 3.38, 8.469], [3.496, 7.323, 9.357], [1.194, 4.715, 13.7], [0.983, 7.621, 10.9], [3.102, 1.691, 10.883], [2.145, 8.046, 9.857], [7.62, 7.162, 7.635], [9.89, 1.242, 5.094], [4.726, 0.668, 8.419], [6.853, 9.051, 12.592], [6.815, 2.663, 14.285], [8.622, 8.436, 7.632], [0.255, 0.071, 10.472], [6.975, 7.321, 9.122], [4.09, 1.115, 9.758], [5.34, 4.068, 12.579], [9.582, 4.357, 8.876], [0.354, 4.46, 6.644], [0.292, 9.092, 11.25], [4.675, 0.869, 5.159], [4.265, 4.461, 6.328], [9.615, 1.059, 11.058], [3.661, 10.243, 5.764], [3.208, 5.742, 9.644], [8.454, 5.859, 7.051], [1.578, 7.069, 12.296], [5.608, 1.663, 7.496], [9.442, 1.967, 13.49], [6.298, 7.531, 6.748], [3.047, 1.586, 19.62], [7.173, 1.278, 23.876], [8.26, 4.752, 20.127], [5.735, 1.276, 22.35], [6.889, 1.317, 17.674], [10.991, 4.772, 22.346], [6.847, 10.025, 22.064], [9.618, 4.771, 23.814], [4.322, 6.532, 21.871], [10.985, 1.276, 22.348], [7.922, 0.505, 19.089], [5.733, 8.278, 22.356], [4.32, 10.03, 21.868], [8.32, 10.025, 23.448], [9.58, 3.016, 21.863], [4.439, 6.4, 19.676], [8.323, 6.524, 23.449], [8.324, 3.021, 23.446], [4.912, 0.591, 15.2], [3.238, 4.497, 19.397], [4.362, 8.282, 23.828], [1.595, 5.067, 18.464], [5.219, -0.062, 17.811], [9.573, 6.526, 21.864], [4.47, 10.15, 19.671], [9.31, 9.856, 19.781], [1.921, 8.277, 23.876], [10.786, 4.843, 20.154], [3.07, 6.526, 23.453], [9.601, 3.176, 19.692], [6.856, 3.025, 22.055], [2.582, 6.889, 19.213], [10.645, 9.996, 18.19], [4.463, 2.959, 19.754], [1.607, 3.024, 22.055], [7.179, 4.772, 23.876], [1.449, 1.144, 18.52], [8.23, 5.968, 17.889], [5.149, 8.3, 20.123], [3.072, 3.024, 23.45], [7.931, 0.843, 16.116], [2.292, 5.519, 16.681], [1.6, 6.526, 22.062], [4.079, 6.787, 15.167], [1.598, 10.027, 22.062], [9.262, 6.522, 19.595], [3.068, 10.027, 23.452], [9.614, 8.276, 23.819], [5.477, 6.044, 18.086], [3.498, 10.214, 16.273], [4.363, 1.277, 23.825], [4.329, 3.023, 21.867], [6.941, 4.672, 18.572], [6.848, 6.527, 22.065], [1.927, 4.774, 23.876], [10.984, 8.277, 22.348], [5.74, 4.774, 22.352], [2.73, 9.928, 14.476], [8.26, 8.213, 19.655], [10.808, 8.278, 20.232], [9.57, 10.027, 21.862], [5.632, 4.709, 20.267], [5.578, 1.267, 20.256], [7.174, 8.275, 23.879], [2.695, 9.815, 18.795], [10.538, 1.316, 20.156], [1.921, 1.28, 23.877], [2.271, 1.185, 16.729], [1.359, 8.292, 18.456], [0.677, 3.126, 18.276], [4.367, 4.775, 23.821], [9.614, 1.271, 23.821], [4.328, 6.433, 12.548], [10.728, 6.62, 18.125], [2.525, 8.263, 16.72], [8.214, 3.0, 18.198], [10.496, 9.448, 14.186], [9.49, 4.244, 15.625], [4.22, 0.042, 13.544], [3.59, 1.304, 12.354], [1.618, 2.208, 14.098], [6.559, 7.803, 16.202], [5.296, 9.2, 12.955], [7.851, 1.186, 14.318], [5.613, 2.996, 18.048], [4.413, 3.903, 15.296]]}, "run_times": ["melt and quench of 2 cells with the learned potential PET-MAD, 64 runs (158 atoms): 2,617 to 5,335 s each on 4 vCPUs (AMD EPYC, Intel Xeon).", "r²SCAN relaxation, 125 runs (158 atoms): 124 to 1,173 s each on 16 vCPUs (AMD EPYC, Intel Xeon).", "HSE06 single point, 4 runs (158 atoms): 615 to 832 s each on 16 vCPUs (Intel Xeon)."]}